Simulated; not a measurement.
{"material": "amorphous SiO₂/largely crystalline HfO₂ with an oxide layer of 50% Al and 50% Tc", "family": "dipole layers between amorphous silica and largely crystalline hafnia", "design": {"dopant": "Tc", "codopant": "Al", "share": 50}, "added_cations_1e14_per_cm2": {"Al": 3.63, "Tc": 3.63}, "method": "Learned potentials made this structure. NEP89 quenched the two films, and PET-MAD relaxed them, and then, with every mass set to 25 u, melted the middle of the stack at 5000 K, held it at 3200 K for 4.5 ps, cooled it to 1400 K in 9 ps and then to 100 K, and relaxed it. r²SCAN at 500 eV (PAW, Γ point, dipole correction) then relaxed it for up to 12 steps, towards 0.12 eV/Å. Atoms tagged 0 stayed where the potentials put them, and those tagged 2 moved as one body. The undoped stacks' and crystalline oxides' values were calculated beforehand in the DFT code, with the same PAW files. A threshold shift is the vacuum step of a blank, which is the same stack with a layer of HfO₂, less this stack's. In trials with Tc alone, no chain of bonds joined the silica to the hafnia in 8 of 11 cells. The shift of such a cell is that of two separate faces with the oxide between them, and not of a bonded gate stack.", "check_against_measurements": "This method missed its check: for six elements, differences between mean shifts were 0.32 V off, where 0.25 was allowed and predicting no change gives 0.44. That supports a large change's direction, and not its size. The other quantities are unchecked. Measured with Al alone, in other stacks: +40 mV for each 10¹⁴/cm² (Suarez-Segovia et al., IEEE Electron Device Letters), and +0.12 V for 0.56 nm of its oxide (Zheng et al., IEEE Transactions on Electron Devices, 2022). No measured shift was compared for Tc.", "limits": "There is no silicon channel, gate metal or fixed charge, and the layer was put at the interface by hand. The potentials have no explicit long-range electrostatics. PET-MAD's energies favour large dipoles more than r²SCAN's do, so it probably exaggerates differences between layers. The slab's free faces can set its gap. The melt's height is fixed by an assumed volume for each oxide, which the added thickness mostly repeats.", "note": "This is one small glass. Its step scatters from glass to glass by 0.6 to 1.2 V, depending on the layer, so only the mean of many is a prediction. A state's shares are as the DFT code divides it among the atoms, and another division would give other shares.", "zero_of_the_shifts": "The blank only adds HfO₂ to HfO₂, which should shift nothing, yet its vacuum step lies 0.26 ± 0.05 V from that of the stack with no layer, for an unknown cause. So the zero of these shifts is unsure by about that much, and those from the blank were mostly more negative than the measured ones.", "r2SCAN": {"vacuum_step_hafnia_less_silica_eV": -0.635, "slab_gap_eV": 0.779, "highest_filled_state_shares": {"O": 0.95, "Si": 0.0, "Hf": 0.05, "Al": 0.0, "Tc": 0.0}, "lowest_empty_state_shares": {"O": 0.5, "Si": 0.01, "Hf": 0.0, "Al": 0.0, "Tc": 0.49}, "threshold_shift_V": -0.958, "largest_force_left_eV_per_angstrom": 0.079, "dopants": {"Al": {"effective_coordination_number": 4.3, "oxygen_bond_angstrom": 1.798, "share_of_its_oxygens_on_Si": 0.19, "share_of_its_oxygens_on_Hf": 0.69}, "Tc": {"effective_coordination_number": 3.93, "oxygen_bond_angstrom": 1.712, "share_of_its_oxygens_on_Si": 0.06, "share_of_its_oxygens_on_Hf": 0.44}}, "Si_O_Si_bridges": 46, "oxygens_on_one_Si": 4, "O_O_bonds": 0}, "structure_from_the_learned_potentials": {"cell_angstrom": [10.5, 10.5, 30.0], "elements": "O O O Si O O Si O O Si Si Si O O Si Si O Si O Si O Si Si Si O O Si O Si O O O Si Si O O Si O O Si O O Si O O O O O O O O O O Si O Si Si O O Si O O O O O O O O Si O O O O O O O Hf Hf Hf Hf Hf Hf O Hf O Hf O O O O Hf O Hf O O O Hf O O Hf O O O O O O Hf Hf O O O O Hf Hf O O O O O O O O O O Hf O O O O O Hf Hf Hf Hf O Hf O Hf O O O O O Hf Al O O O Al O O O Tc O O O O Tc O Al O O Al O O O Tc Tc O O O O", "tags": "1001000010000011101111011111001000101000010000101111001100011000011101012112222121111112122211222211221111112121212121112122212122112222121212211111111111111111111111111111", "positions_angstrom": [[0.416, 9.341, 13.287], [1.394, 6.51, 7.294], [8.62, 4.161, 5.037], [0.562, 6.162, 10.727], [8.257, 10.079, 8.577], [5.277, 7.773, 5.509], [3.845, 8.242, 6.077], [9.301, 0.424, 6.475], [4.674, 8.5, 9.889], [4.896, 7.31, 8.787], [1.675, 0.043, 8.662], [8.517, 4.153, 8.165], [9.757, 8.275, 7.208], [2.667, 0.768, 7.626], [8.444, 9.89, 10.256], [7.009, 2.189, 10.968], [5.772, 2.305, 12.033], [6.628, 7.547, 6.363], [4.479, 5.955, 9.56], [3.401, 0.993, 10.918], [4.291, 4.502, 11.689], [7.751, 7.543, 12.262], [4.367, 3.67, 6.08], [3.668, 8.646, 11.18], [10.013, 9.651, 10.732], [10.197, 4.835, 11.055], [8.582, 4.757, 11.032], [0.123, 7.231, 11.862], [2.022, 5.938, 5.912], [6.277, 7.185, 7.93], [7.718, 8.574, 10.996], [3.202, 4.806, 5.945], [3.911, 0.792, 6.615], [8.727, 9.536, 7.126], [6.503, 2.594, 9.462], [3.847, 7.892, 7.681], [0.53, 8.822, 11.776], [3.892, 2.138, 5.657], [4.679, 3.568, 7.669], [0.535, 7.675, 8.015], [0.061, 2.708, 6.206], [8.084, 3.295, 11.489], [7.195, 4.681, 5.707], [7.486, 8.92, 6.295], [1.434, 8.998, 8.259], [0.747, 5.16, 5.195], [6.663, 5.64, 17.949], [3.81, 9.864, 5.834], [0.093, 6.937, 9.379], [7.729, 0.72, 10.898], [3.897, 7.169, 11.88], [3.15, 2.075, 12.088], [7.202, 4.192, 7.245], [10.064, 4.243, 5.856], [7.904, 5.996, 11.82], [3.685, 5.806, 10.989], [5.148, 2.332, 8.598], [7.341, 6.294, 5.646], [0.371, 0.977, 8.461], [4.38, 3.074, 12.474], [2.101, 0.421, 10.164], [2.702, 7.331, 5.322], [9.688, 4.899, 7.308], [8.979, 2.593, 8.282], [5.714, 4.137, 5.229], [2.1, 5.676, 10.691], [1.869, 0.868, 15.989], [8.166, 4.953, 9.49], [9.943, 1.676, 7.33], [2.033, 8.674, 11.138], [5.21, 1.019, 7.611], [4.143, 1.871, 9.779], [10.084, 0.909, 24.963], [3.678, 1.618, 17.866], [8.596, 1.566, 19.346], [1.335, 3.302, 22.947], [3.088, 4.719, 23.428], [1.335, 2.056, 24.535], [8.341, 7.301, 24.538], [8.673, 2.976, 20.85], [6.587, 4.72, 23.428], [10.16, 0.284, 19.63], [6.687, 2.01, 21.007], [8.321, 8.549, 20.852], [4.519, 6.035, 15.018], [6.762, 0.603, 19.53], [3.88, 1.694, 20.519], [8.346, 8.55, 22.956], [1.428, 0.975, 18.894], [1.337, 5.83, 23.148], [10.088, 9.965, 23.441], [1.338, 8.551, 22.955], [10.41, 7.474, 18.008], [10.49, 1.973, 20.914], [10.091, 8.598, 24.918], [3.086, 8.599, 24.911], [8.336, 2.054, 24.533], [3.085, 3.352, 24.903], [8.244, 2.406, 16.009], [1.849, 2.468, 17.564], [10.086, 3.35, 24.908], [4.836, 0.581, 23.144], [10.13, 4.433, 21.332], [0.438, 9.029, 18.916], [8.972, 7.009, 19.542], [5.116, 9.824, 19.276], [4.86, 8.458, 20.836], [2.845, 5.389, 19.42], [4.838, 5.834, 23.14], [3.026, 9.39, 17.66], [6.584, 3.351, 24.899], [2.834, 4.409, 21.254], [3.084, 9.968, 23.437], [7.408, 3.903, 17.375], [3.091, 6.157, 24.956], [6.651, 4.579, 21.242], [8.338, 0.577, 23.149], [7.122, 0.09, 17.048], [4.485, 4.193, 19.132], [9.892, 9.771, 21.333], [3.086, 0.911, 24.959], [1.552, 3.617, 19.218], [1.334, 0.579, 23.15], [4.834, 3.307, 22.945], [6.586, 9.968, 23.436], [8.234, 9.678, 19.243], [6.588, 6.157, 24.956], [8.825, 10.318, 14.809], [8.342, 3.302, 22.947], [8.339, 5.83, 23.144], [7.342, 5.802, 19.744], [5.02, 3.189, 20.885], [4.835, 2.057, 24.529], [4.839, 7.303, 24.534], [10.087, 6.155, 24.96], [10.088, 4.717, 23.433], [2.577, 8.808, 14.991], [1.338, 7.302, 24.539], [3.183, 3.892, 16.805], [6.589, 8.599, 24.908], [3.216, 9.652, 21.174], [4.837, 8.556, 22.952], [6.584, 0.91, 24.957], [3.23, 0.178, 19.436], [1.121, 3.412, 21.047], [9.859, 0.522, 17.274], [6.279, 8.074, 15.791], [6.197, 7.49, 13.0], [4.257, 4.277, 15.447], [8.583, 7.909, 13.567], [9.469, 4.175, 13.978], [6.27, 2.399, 18.396], [6.061, 6.846, 14.686], [5.649, 3.717, 16.36], [4.219, 3.384, 14.018], [10.082, 8.089, 16.121], [0.515, 3.084, 16.081], [10.278, 4.526, 15.399], [7.204, 5.647, 14.938], [9.817, 8.712, 14.504], [0.957, 5.674, 15.078], [4.078, 10.165, 11.637], [4.704, 3.041, 17.749], [1.433, 6.303, 18.346], [6.62, 7.338, 20.801], [8.374, 4.118, 19.183], [8.499, 0.693, 16.269], [3.031, 10.044, 16.035], [6.67, 9.82, 21.307], [3.872, 6.938, 20.07], [4.565, 0.053, 15.563], [9.162, 5.068, 16.661]]}, "structure_after_r2SCAN": {"cell_angstrom": [10.5, 10.5, 30.0], "elements": "O O O Si O O Si O O Si Si Si O O Si Si O Si O Si O Si Si Si O O Si O Si O O O Si Si O O Si O O Si O O Si O O O O O O O O O O Si O Si Si O O Si O O O O O O O O Si O O O O O O O Hf Hf Hf Hf Hf Hf O Hf O Hf O O O O Hf O Hf O O O Hf O O Hf O O O O O O Hf Hf O O O O Hf Hf O O O O O O O O O O Hf O O O O O Hf Hf Hf Hf O Hf O Hf O O O O O Hf Al O O O Al O O O Tc O O O O Tc O Al O O Al O O O Tc Tc O O O O", "tags": "1001000010000011101111011111001000101000010000101111001100011000011101012112222121111112122211222211221111112121212121112122212122112222121212211111111111111111111111111111", "positions_angstrom": [[0.624, 9.473, 13.13], [1.394, 6.51, 7.294], [8.62, 4.161, 5.037], [0.591, 6.185, 10.725], [8.257, 10.079, 8.577], [5.277, 7.773, 5.509], [3.845, 8.242, 6.077], [9.301, 0.424, 6.475], [4.759, 8.505, 9.884], [4.896, 7.31, 8.787], [1.675, 0.043, 8.662], [8.517, 4.153, 8.165], [9.757, 8.275, 7.208], [2.667, 0.768, 7.626], [8.52, 9.958, 10.218], [7.051, 2.226, 10.957], [5.816, 2.296, 12.024], [6.628, 7.547, 6.363], [4.457, 5.961, 9.536], [3.417, 1.003, 10.928], [4.326, 4.481, 11.618], [7.897, 7.667, 12.198], [4.367, 3.67, 6.08], [3.737, 8.64, 11.154], [10.098, 9.686, 10.638], [10.216, 4.865, 11.03], [8.604, 4.82, 11.02], [0.174, 7.295, 11.835], [2.022, 5.938, 5.912], [6.277, 7.185, 7.93], [7.807, 8.637, 10.912], [3.202, 4.806, 5.945], [3.911, 0.792, 6.615], [8.727, 9.536, 7.126], [6.512, 2.595, 9.454], [3.847, 7.892, 7.681], [0.639, 8.87, 11.658], [3.892, 2.138, 5.657], [4.679, 3.568, 7.669], [0.535, 7.675, 8.015], [0.061, 2.708, 6.206], [8.074, 3.376, 11.496], [7.195, 4.681, 5.707], [7.486, 8.92, 6.295], [1.434, 8.998, 8.259], [0.747, 5.16, 5.195], [7.167, 6.03, 17.68], [3.81, 9.864, 5.834], [0.103, 6.937, 9.374], [7.838, 0.791, 10.886], [3.963, 7.167, 11.872], [3.211, 2.071, 12.128], [7.202, 4.192, 7.245], [10.064, 4.243, 5.856], [7.993, 6.097, 11.815], [3.707, 5.806, 10.981], [5.148, 2.332, 8.598], [7.341, 6.294, 5.646], [0.371, 0.977, 8.461], [4.442, 3.092, 12.463], [2.109, 0.447, 10.167], [2.702, 7.331, 5.322], [9.688, 4.899, 7.308], [8.979, 2.593, 8.282], [5.714, 4.137, 5.229], [2.118, 5.682, 10.722], [2.399, 1.28, 15.693], [8.169, 4.978, 9.479], [9.943, 1.676, 7.33], [2.113, 8.627, 10.984], [5.21, 1.019, 7.611], [4.145, 1.889, 9.786], [10.638, 1.309, 24.707], [4.191, 1.991, 17.572], [9.134, 1.944, 19.09], [1.889, 3.702, 22.691], [3.641, 5.12, 23.172], [1.889, 2.457, 24.279], [8.894, 7.702, 24.282], [9.216, 3.37, 20.588], [7.141, 5.121, 23.172], [10.692, 0.657, 19.384], [7.259, 2.401, 20.755], [8.858, 8.93, 20.616], [4.813, 6.313, 14.891], [7.298, 0.972, 19.293], [4.546, 2.042, 20.16], [8.9, 8.951, 22.7], [1.976, 1.315, 18.638], [1.89, 6.23, 22.892], [10.641, 10.366, 23.185], [1.892, 8.952, 22.699], [10.905, 7.824, 17.806], [11.032, 2.365, 20.656], [10.644, 8.998, 24.662], [3.64, 9.0, 24.655], [8.89, 2.455, 24.277], [3.638, 3.752, 24.647], [8.714, 2.77, 15.737], [2.35, 2.828, 17.361], [10.639, 3.751, 24.652], [5.389, 0.982, 22.888], [10.663, 4.832, 21.062], [0.966, 9.412, 18.62], [9.506, 7.375, 19.322], [5.669, 10.15, 19.001], [5.398, 8.812, 20.583], [3.39, 5.746, 19.126], [5.392, 6.234, 22.884], [3.62, 9.806, 17.296], [7.138, 3.751, 24.643], [3.378, 4.802, 20.987], [3.638, 10.368, 23.181], [7.882, 4.288, 17.11], [3.645, 6.557, 24.7], [7.218, 4.963, 20.982], [8.892, 0.978, 22.893], [7.628, 0.504, 16.907], [5.074, 4.578, 18.917], [10.44, 10.147, 21.07], [3.64, 1.312, 24.703], [2.076, 3.975, 18.994], [1.888, 0.98, 22.894], [5.387, 3.708, 22.689], [7.14, 10.369, 23.18], [8.778, 10.05, 18.997], [7.142, 6.558, 24.7], [9.133, 10.622, 14.584], [8.896, 3.702, 22.691], [8.892, 6.231, 22.888], [7.864, 6.188, 19.475], [5.594, 3.575, 20.656], [5.388, 2.457, 24.273], [5.393, 7.704, 24.278], [10.641, 6.556, 24.704], [10.642, 5.117, 23.177], [3.187, 9.278, 14.619], [1.892, 7.703, 24.283], [3.636, 4.343, 16.736], [7.143, 9.0, 24.652], [3.77, 10.041, 20.899], [5.391, 8.956, 22.696], [7.138, 1.311, 24.701], [3.802, 0.525, 19.152], [1.656, 3.812, 20.808], [10.353, 0.89, 16.968], [6.47, 8.419, 15.71], [6.338, 7.712, 12.919], [4.617, 4.552, 15.298], [8.704, 8.127, 13.5], [9.942, 4.528, 13.78], [6.808, 2.778, 18.137], [6.333, 7.159, 14.631], [6.083, 4.059, 16.115], [4.34, 3.524, 13.986], [10.369, 8.386, 15.947], [1.008, 3.466, 15.866], [10.778, 4.902, 15.18], [7.509, 5.998, 14.894], [10.005, 8.955, 14.361], [1.452, 6.048, 14.839], [4.096, 10.165, 11.621], [5.221, 3.402, 17.566], [1.944, 6.665, 18.082], [7.157, 7.716, 20.544], [8.875, 4.493, 18.887], [8.956, 1.064, 16.029], [3.606, 10.504, 15.694], [7.215, 10.206, 21.049], [4.409, 7.305, 19.792], [5.122, 0.579, 15.226], [9.667, 5.469, 16.418]]}, "run_times": ["melt and quench of 2 cells with the learned potential PET-MAD, 64 runs (172 atoms): 3,551 to 6,414 s each on 4 vCPUs (AMD EPYC, Intel Xeon).", "r²SCAN relaxation, 128 runs (172 atoms): 168 to 1,793 s each on 16 vCPUs (AMD EPYC, Intel Xeon).", "HSE06 single point, 2 runs (172 atoms): 1,101 to 1,253 s each on 16 vCPUs (AMD EPYC, Intel Xeon)."]}